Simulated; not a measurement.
{"series": "Core levels of the products of the adsorption of CF2 on hydroxylated SiO₂", "what_changes": "its form and face", "about": "These values are gathered from the members' own records, and the series may have further members that aren't given here. A pair of members is compared in the methods that have both. The methods disagree on it if two put it in opposite orders, each by more than any stated margin, and it's otherwise too close to tell if one is within that margin. Signs are counted likewise. A percentage is null where the mean size is within the margin. Agreement between methods doesn't show that they're right.", "quantities": [{"quantity": "C 1s binding energy from the clean face's vacuum level, in eV", "methods_and_checks": ["Plane-wave PAW DFT in VASP 6.6.1, as the difference of total energies with and without a core hole, corrected on a surface for the hole's periodic images. Each functional takes the same structure, which r²SCAN+rVV10 in our DFT code relaxed, mostly from a learned potential's proposal. Each element's binding energies are tied to one measured line, so the functionals' agreement on their size shows little, and it's their changes between members that test them. The runs have a frozen core, and on our test molecules r²SCAN's 2p shifts of Al, Si, P and S were on average 6 to 7% larger than all-electron PySCF's, by up to 0.6 eV, and some metals' were off by as large a share or more. A small shift whose initial- and final-state parts nearly cancel can be off by a larger one. A member with unlike atoms of an element gives the sort that its note names. Unless the quantity names an element, that atom can be of another element from one member to the next, as the one that binds comes first. Outside metals each face has its own zero, its vacuum level, so a change of binding energy between faces includes that of their potentials, and spectra wouldn't show it as it stands. Members can differ in their site and coverage, and their own records have the known errors."], "members": [{"member": "α-quartz SiO₂(0001) with 9.7 geminal silanols per nm²", "note": "1s of C in CF2, bonded to 2 F, and to O and Si of the surface; its sort is unchecked against measurements", "r²SCAN": 295.98, "HSE06": 296.21, "PBEsol": 295.87}, {"member": "α-cristobalite SiO₂(101) with 4.9 single silanols per nm²", "note": "1s of C in CF2, bonded to 2 F, and to O and Si of the surface; its sort is unchecked against measurements", "r²SCAN": 296.0, "HSE06": 296.23, "PBEsol": 295.9}, {"member": "amorphous SiO₂ with 4.1 OH per nm²", "note": "1s of C in CF2, bonded to 2 F, and to O and Si of the surface; its sort is unchecked against measurements", "r²SCAN": 296.12, "HSE06": 296.35, "PBEsol": 296.0}], "agreement": {"margin": 0.1, "all methods": {"on_each_member's_sign": {"agree": 3, "disagree": 0}, "on_each_pair's_order": {"agree": 1, "disagree": 0, "too_close_to_tell": 2}}, "HSE06 against r²SCAN": {"on_each_member's_sign": {"agree": 3, "disagree": 0}, "on_each_pair's_order": {"agree": 2, "disagree": 0, "too_close_to_tell": 1}, "mean_difference": 0.23, "mean_absolute_difference_as_percent_of_the_mean_size": 0.1, "mean_absolute_difference_in_changes_between_members_as_percent_of_their_mean_size": null}, "PBEsol against r²SCAN": {"on_each_member's_sign": {"agree": 3, "disagree": 0}, "on_each_pair's_order": {"agree": 1, "disagree": 0, "too_close_to_tell": 2}, "mean_difference": -0.11, "mean_absolute_difference_as_percent_of_the_mean_size": 0.0, "mean_absolute_difference_in_changes_between_members_as_percent_of_their_mean_size": null}}}, {"quantity": "shift from free CF2's C bonded to 2 F, in eV", "methods_and_checks": ["Plane-wave PAW DFT in VASP 6.6.1, as the difference of total energies with and without a core hole, corrected on a surface for the hole's periodic images. Each functional takes the same structure, which r²SCAN+rVV10 in our DFT code relaxed, mostly from a learned potential's proposal. Each element's binding energies are tied to one measured line, so the functionals' agreement on their size shows little, and it's their changes between members that test them. The runs have a frozen core, and on our test molecules r²SCAN's 2p shifts of Al, Si, P and S were on average 6 to 7% larger than all-electron PySCF's, by up to 0.6 eV, and some metals' were off by as large a share or more. A small shift whose initial- and final-state parts nearly cancel can be off by a larger one. A member with unlike atoms of an element gives the sort that its note names. Unless the quantity names an element, that atom can be of another element from one member to the next, as the one that binds comes first. Outside metals each face has its own zero, its vacuum level, so a change of binding energy between faces includes that of their potentials, and spectra wouldn't show it as it stands. Members can differ in their site and coverage, and their own records have the known errors."], "members": [{"member": "α-quartz SiO₂(0001) with 9.7 geminal silanols per nm²", "note": "1s of C in CF2, bonded to 2 F, and to O and Si of the surface; counted from free CF2's C bonded to 2 F; its sort is unchecked against measurements", "r²SCAN": -2.22, "HSE06": -2.36, "PBEsol": -2.25}, {"member": "α-cristobalite SiO₂(101) with 4.9 single silanols per nm²", "note": "1s of C in CF2, bonded to 2 F, and to O and Si of the surface; counted from free CF2's C bonded to 2 F; its sort is unchecked against measurements", "r²SCAN": -2.2, "HSE06": -2.34, "PBEsol": -2.21}, {"member": "amorphous SiO₂ with 4.1 OH per nm²", "note": "1s of C in CF2, bonded to 2 F, and to O and Si of the surface; counted from free CF2's C bonded to 2 F; its sort is unchecked against measurements", "r²SCAN": -2.08, "HSE06": -2.22, "PBEsol": -2.11}], "agreement": {"margin": 0.1, "all methods": {"on_each_member's_sign": {"agree": 3, "disagree": 0}, "on_each_pair's_order": {"agree": 1, "disagree": 0, "too_close_to_tell": 2}}, "HSE06 against r²SCAN": {"on_each_member's_sign": {"agree": 3, "disagree": 0}, "on_each_pair's_order": {"agree": 2, "disagree": 0, "too_close_to_tell": 1}, "mean_difference": -0.14, "mean_absolute_difference_as_percent_of_the_mean_size": 6.5, "mean_absolute_difference_in_changes_between_members_as_percent_of_their_mean_size": null}, "PBEsol against r²SCAN": {"on_each_member's_sign": {"agree": 3, "disagree": 0}, "on_each_pair's_order": {"agree": 1, "disagree": 0, "too_close_to_tell": 2}, "mean_difference": -0.0233, "mean_absolute_difference_as_percent_of_the_mean_size": 1.1, "mean_absolute_difference_in_changes_between_members_as_percent_of_their_mean_size": null}}}, {"quantity": "F 1s binding energy from the clean face's vacuum level, in eV", "methods_and_checks": ["Plane-wave PAW DFT in VASP 6.6.1, as the difference of total energies with and without a core hole, corrected on a surface for the hole's periodic images. Each functional takes the same structure, which r²SCAN+rVV10 in our DFT code relaxed, mostly from a learned potential's proposal. Each element's binding energies are tied to one measured line, so the functionals' agreement on their size shows little, and it's their changes between members that test them. The runs have a frozen core, and on our test molecules r²SCAN's 2p shifts of Al, Si, P and S were on average 6 to 7% larger than all-electron PySCF's, by up to 0.6 eV, and some metals' were off by as large a share or more. A small shift whose initial- and final-state parts nearly cancel can be off by a larger one. A member with unlike atoms of an element gives the sort that its note names. Unless the quantity names an element, that atom can be of another element from one member to the next, as the one that binds comes first. Outside metals each face has its own zero, its vacuum level, so a change of binding energy between faces includes that of their potentials, and spectra wouldn't show it as it stands. Members can differ in their site and coverage, and their own records have the known errors."], "members": [{"member": "α-quartz SiO₂(0001) with 9.7 geminal silanols per nm²", "note": "1s of F in CF2, bonded to C; its sort is unchecked against measurements", "r²SCAN": 692.38, "HSE06": 692.39, "PBEsol": 692.37}, {"member": "α-cristobalite SiO₂(101) with 4.9 single silanols per nm²", "note": "1s of F in CF2, bonded to C; its sort is unchecked against measurements", "r²SCAN": 692.45, "HSE06": 692.46, "PBEsol": 692.44}, {"member": "amorphous SiO₂ with 4.1 OH per nm²", "note": "1s of F in CF2, bonded to C; its sort is unchecked against measurements", "r²SCAN": 692.31, "HSE06": 692.32, "PBEsol": 692.3}], "agreement": {"margin": 0.1, "all methods": {"on_each_member's_sign": {"agree": 3, "disagree": 0}, "on_each_pair's_order": {"agree": 1, "disagree": 0, "too_close_to_tell": 2}}, "HSE06 against r²SCAN": {"on_each_member's_sign": {"agree": 3, "disagree": 0}, "on_each_pair's_order": {"agree": 1, "disagree": 0, "too_close_to_tell": 2}, "mean_difference": 0.01, "mean_absolute_difference_as_percent_of_the_mean_size": 0.0, "mean_absolute_difference_in_changes_between_members_as_percent_of_their_mean_size": null}, "PBEsol against r²SCAN": {"on_each_member's_sign": {"agree": 3, "disagree": 0}, "on_each_pair's_order": {"agree": 1, "disagree": 0, "too_close_to_tell": 2}, "mean_difference": -0.01, "mean_absolute_difference_as_percent_of_the_mean_size": 0.0, "mean_absolute_difference_in_changes_between_members_as_percent_of_their_mean_size": null}}}, {"quantity": "shift from free CF2's F bonded to C, in eV", "methods_and_checks": ["Plane-wave PAW DFT in VASP 6.6.1, as the difference of total energies with and without a core hole, corrected on a surface for the hole's periodic images. Each functional takes the same structure, which r²SCAN+rVV10 in our DFT code relaxed, mostly from a learned potential's proposal. Each element's binding energies are tied to one measured line, so the functionals' agreement on their size shows little, and it's their changes between members that test them. The runs have a frozen core, and on our test molecules r²SCAN's 2p shifts of Al, Si, P and S were on average 6 to 7% larger than all-electron PySCF's, by up to 0.6 eV, and some metals' were off by as large a share or more. A small shift whose initial- and final-state parts nearly cancel can be off by a larger one. A member with unlike atoms of an element gives the sort that its note names. Unless the quantity names an element, that atom can be of another element from one member to the next, as the one that binds comes first. Outside metals each face has its own zero, its vacuum level, so a change of binding energy between faces includes that of their potentials, and spectra wouldn't show it as it stands. Members can differ in their site and coverage, and their own records have the known errors."], "members": [{"member": "α-quartz SiO₂(0001) with 9.7 geminal silanols per nm²", "note": "1s of F in CF2, bonded to C; counted from free CF2's F bonded to C; its sort is unchecked against measurements", "r²SCAN": -3.11, "HSE06": -3.07, "PBEsol": -3.16}, {"member": "α-cristobalite SiO₂(101) with 4.9 single silanols per nm²", "note": "1s of F in CF2, bonded to C; counted from free CF2's F bonded to C; its sort is unchecked against measurements", "r²SCAN": -3.04, "HSE06": -3.0, "PBEsol": -3.09}, {"member": "amorphous SiO₂ with 4.1 OH per nm²", "note": "1s of F in CF2, bonded to C; counted from free CF2's F bonded to C; its sort is unchecked against measurements", "r²SCAN": -3.18, "HSE06": -3.14, "PBEsol": -3.23}], "agreement": {"margin": 0.1, "all methods": {"on_each_member's_sign": {"agree": 3, "disagree": 0}, "on_each_pair's_order": {"agree": 1, "disagree": 0, "too_close_to_tell": 2}}, "HSE06 against r²SCAN": {"on_each_member's_sign": {"agree": 3, "disagree": 0}, "on_each_pair's_order": {"agree": 1, "disagree": 0, "too_close_to_tell": 2}, "mean_difference": 0.04, "mean_absolute_difference_as_percent_of_the_mean_size": 1.3, "mean_absolute_difference_in_changes_between_members_as_percent_of_their_mean_size": null}, "PBEsol against r²SCAN": {"on_each_member's_sign": {"agree": 3, "disagree": 0}, "on_each_pair's_order": {"agree": 1, "disagree": 0, "too_close_to_tell": 2}, "mean_difference": -0.05, "mean_absolute_difference_as_percent_of_the_mean_size": 1.6, "mean_absolute_difference_in_changes_between_members_as_percent_of_their_mean_size": null}}}, {"quantity": "shift from the substrate's own line, of a surface atom that the species has changed, in eV", "methods_and_checks": ["Plane-wave PAW DFT in VASP 6.6.1, as the difference of total energies with and without a core hole, corrected on a surface for the hole's periodic images. Each functional takes the same structure, which r²SCAN+rVV10 in our DFT code relaxed, mostly from a learned potential's proposal. Each element's binding energies are tied to one measured line, so the functionals' agreement on their size shows little, and it's their changes between members that test them. The runs have a frozen core, and on our test molecules r²SCAN's 2p shifts of Al, Si, P and S were on average 6 to 7% larger than all-electron PySCF's, by up to 0.6 eV, and some metals' were off by as large a share or more. A small shift whose initial- and final-state parts nearly cancel can be off by a larger one. A member with unlike atoms of an element gives the sort that its note names. Unless the quantity names an element, that atom can be of another element from one member to the next, as the one that binds comes first. Outside metals each face has its own zero, its vacuum level, so a change of binding energy between faces includes that of their potentials, and spectra wouldn't show it as it stands. Members can differ in their site and coverage, and their own records have the known errors."], "members": [{"member": "α-quartz SiO₂(0001) with 9.7 geminal silanols per nm²", "note": "2p3/2 of surface Si bonded to 3 O, and to C of the species; its sort is unchecked against measurements", "r²SCAN": -0.41, "HSE06": -0.37, "PBEsol": -0.37}, {"member": "α-cristobalite SiO₂(101) with 4.9 single silanols per nm²", "note": "2p3/2 of surface Si bonded to 3 O, and to C of the species; its sort is unchecked against measurements", "r²SCAN": -0.33, "HSE06": -0.29, "PBEsol": -0.3}, {"member": "amorphous SiO₂ with 4.1 OH per nm²", "note": "2p3/2 of surface Si bonded to 3 O, and to C of the species; its sort is unchecked against measurements", "r²SCAN": -0.55, "HSE06": -0.5, "PBEsol": -0.49}], "agreement": {"margin": 0.1, "all methods": {"on_each_member's_sign": {"agree": 3, "disagree": 0}, "on_each_pair's_order": {"agree": 2, "disagree": 0, "too_close_to_tell": 1}}, "HSE06 against r²SCAN": {"on_each_member's_sign": {"agree": 3, "disagree": 0}, "on_each_pair's_order": {"agree": 2, "disagree": 0, "too_close_to_tell": 1}, "mean_difference": 0.0433, "mean_absolute_difference_as_percent_of_the_mean_size": 10.1, "mean_absolute_difference_in_changes_between_members_as_percent_of_their_mean_size": 4.5}, "PBEsol against r²SCAN": {"on_each_member's_sign": {"agree": 3, "disagree": 0}, "on_each_pair's_order": {"agree": 2, "disagree": 0, "too_close_to_tell": 1}, "mean_difference": 0.0433, "mean_absolute_difference_as_percent_of_the_mean_size": 10.1, "mean_absolute_difference_in_changes_between_members_as_percent_of_their_mean_size": 13.6}}}]}